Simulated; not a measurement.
{"material": "amorphous InGaZnO₄", "defect": "Sr in place of Zn", "method": "These results are calculated by density functional theory, in the hybrid HSE06 unless a key names another functional. The film is modelled by 6 periodic cells, with no surface, which were chosen from 8 for a low energy and a wide gap. First the learned potential PET-MAD-S 1.6 quenched them from the melt at about 60 K/ps, with springs to keep hot anions from pairing. r²SCAN then aged each by keeping whichever of over 100 local disturbances lowered it, and r²SCAN+rVV10 relaxed it to zero stress. Plain r²SCAN then relaxed its atoms once more. Each site is a random Zn atom of a cell. The film only relaxes about the defect, and isn't melted or annealed with it, so an impurity that was there during growth may be bonded otherwise. Our plane-wave PAW DFT code relaxed each charge at fixed volume and spin, first in r²SCAN (500 eV) from distorted starts and from the neighbouring charges' structures, and then in HSE06 (450 eV) from the best of those, at the k-point (¼, ¼, ¼), with Γ too for the band edges. Spin–orbit coupling and zero-point motion are left out. Charged cells have Kumagai and Oba's correction, and vertical levels that of Gake et al., both in our own code, with the film's dielectric constants from perturbation theory in r²SCAN, at Γ in one to three of its cells.", "known_error": "In our tests, mostly on vacancies, H and main-group guests in oxides and nitrides, a site's thermodynamic level in HSE06 moved by 0.05 eV in VASP at the same structures (root mean square), by 0.2 in a cell four times as large, and by 0.2 with 60% more starts, which moved a mean of six sites by 0.1. Most hardly moved, and a few by 1 eV or more. Those starts moved HSE06's vertical levels by 0.4 eV, and formation energies in both HSE06 and r²SCAN by 0.2, apart from two sites in Si₃N₄. Where we compared them, HSE06's gaps of such cells lay from about 1.5 eV under measured ones (SiO₂ and AlN) to about 1 over (Nb₂O₅), so whether a level near an edge is in a real film's gap isn't settled.", "check_against_measurements": "In HSE06, eleven vertical levels in amorphous oxides were 0.9 eV from measured absorption, photoemission and detrapping energies (root mean square), which misses our bar of 0.6, though an absorption also has the attraction that these leave out. The error in a change was 1.2 eV, against 2.1 for predicting none. HSE06's thermodynamic levels in two silicate glasses failed against redox potentials in melts: under 80% of pairs were in order, and changes were worse than predicting none. A melt compensates each charge and these cells don't, and the errors follow the defect's charge, by about 1 eV for each unit.", "definitions": "A level is the Fermi level at which two relaxed charges are equal in energy, whatever barrier lies between them. A vertical level keeps the atoms of its first charge, and has no attraction between electron and hole. Each method's edges are its own highest filled and lowest empty levels of the same cell with nothing added. They can be tail states, and they and the film's own traps can lie on the miscoordinated atoms that a fast quench leaves. U is the level at which a charge gains an electron less that at which it loses one. It is given only at sites where every carrier is on or beside the defect, and the spin on the Sr changes in both steps with no bond between anions made or broken, so its mean needn't be the difference of the mean levels. A carrier counts as spread if under about half of it lies in a sphere of 15 atoms' volume. So small a cell can't hold a shallow, hydrogen-like state. A state with no unpaired electron is spin-restricted. Each method has its own state of each charge, which is the lowest that it found, except that one with a spread carrier has to be 0.7 eV lower to count, and one with a carrier trapped elsewhere 0.5 eV. Charges that weren't tried can be lower, as the film itself can trap further carriers. A bond is any contact within 0.45 Å of the covalent radii's sum that no third atom bridges at over 80°. Formation energies have the Fermi level at the method's own valence edge, and exchange atoms with fcc Sr and hcp Zn. They leave out what the glass itself gained, where undoing the defect shows a gain. If the Sr held all the change, its formal valence would be the charge plus 2.", "charges_tried": ["+1", "0", "−1"], "sites": 6, "levels": [{"charges": "+1/0", "above_valence_edge_in_hse06_ev": {"mean": 0.65, "standard_deviation": 0.18, "sites": 6}, "below_conduction_edge_in_hse06_ev": {"mean": 2.04, "standard_deviation": 0.19, "sites": 6}, "above_valence_edge_by_site_in_hse06_ev": [0.71, 0.67, 0.41, 0.55, 0.62, 0.93], "above_valence_edge_where_all_carriers_are_on_or_beside_the_defect_in_hse06_ev": {"mean": 0.67, "standard_deviation": 0.37, "sites": 2}, "above_valence_edge_in_r2scan_ev": {"mean": 0.02, "standard_deviation": 0.08, "sites": 6}, "notes_on_hse06": ["At 4 of the 6 sites a carrier lies mainly on the film's atoms beyond the defect's first neighbours at charge +1, in a trap that the film has anyway or that the defect made.", "At 2 of the 6 sites the spin changes on the atoms beside the Sr, and hardly on the Sr itself."]}, {"charges": "0/−1", "above_valence_edge_in_hse06_ev": null, "below_conduction_edge_in_hse06_ev": null, "above_valence_edge_by_site_in_hse06_ev": [null, null, null, null, null, null], "notes_on_hse06": ["At all 6 sites there is no value, as a carrier is spread over the cell at charge −1."]}], "vertical_levels": [{"from_charge": "+1", "to_charge": "0", "above_valence_edge_in_hse06_ev": {"mean": 1.99, "standard_deviation": 0.38, "sites": 2}, "below_conduction_edge_in_hse06_ev": {"mean": 0.75, "standard_deviation": 0.33, "sites": 2}, "above_valence_edge_by_site_in_hse06_ev": [null, null, 1.72, null, null, 2.26], "notes_on_hse06": ["At 4 of the 6 sites there is no value, as a carrier lay away from the defect, the orbital nearest the gap wasn't the defect's, the changed state wasn't found on it, or a calculation failed. The mean leaves such sites out."]}, {"from_charge": "0", "to_charge": "+1", "above_valence_edge_in_hse06_ev": {"mean": -0.16, "sites": 1}, "below_conduction_edge_in_hse06_ev": {"mean": 2.93, "sites": 1}, "above_valence_edge_by_site_in_hse06_ev": [null, null, null, null, null, -0.16], "notes_on_hse06": ["At 5 of the 6 sites there is no value, as a carrier lay away from the defect, the orbital nearest the gap wasn't the defect's, the changed state wasn't found on it, or a calculation failed. The mean leaves such sites out.", "At 1 of the 6 sites it lies within the valence band."]}], "states_in_hse06": [{"charge": "+1", "sites_by_where_its_carriers_lie": {"some trapped elsewhere in the film": 4, "on or beside the defect": 2}, "sites_where_it_is_the_lowest_of_the_charges_tried_somewhere_in_the_gap": 6, "sites_by_unpaired_electrons": {"1": 6}, "sites_by_element_with_most_spin": {"O": 6}, "the_guests_spin_and_bonds_are_of": "the 2 of these sites with no carrier elsewhere", "spin_on_the_added_Sr_where_the_state_has_unpaired_electrons": {"mean": 0.0, "standard_deviation": 0.0, "sites": 2}, "bonds_of_the_added_Sr": {"O": {"mean_number": 6.5, "mean_length_angstrom": 2.54}}, "formation_energy_in_r2scan_ev": {"mean": -2.62, "standard_deviation": 0.27, "sites": 6}}, {"charge": "0", "sites_where_it_is_the_lowest_of_the_charges_tried_somewhere_in_the_gap": 6, "sites_by_unpaired_electrons": {"0": 6}, "bonds_of_the_added_Sr": {"O": {"mean_number": 6.3, "mean_length_angstrom": 2.5}}, "formation_energy_in_r2scan_ev": {"mean": -2.6, "standard_deviation": 0.35, "sites": 6}}, {"charge": "−1", "sites_by_where_its_carriers_lie": {"some spread over the cell": 6}, "sites_where_it_is_the_lowest_of_the_charges_tried_somewhere_in_the_gap": 0}], "film": {"cells": 6, "atoms_in_a_cell": {"Ga": 15, "In": 15, "O": 60, "Zn": 15}, "atoms_of_all_its_cells_by_number_of_bonds_in_r2scan": {"Ga": {"4": 48, "5": 37, "6": 5}, "In": {"5": 43, "6": 47}, "O": {"2": 1, "3": 147, "4": 210, "5": 2}, "Zn": {"3": 1, "4": 60, "5": 28, "6": 1}}, "density_in_r2scan_rvv10_g_per_cm3": 6.09, "static_dielectric_constant_in_r2scan": 12.78, "electronic_dielectric_constant_in_r2scan": 4.14, "gap_in_hse06_ev": 2.69, "gap_in_r2scan_ev": 1.5, "cells_found_to_trap_one_hole_stably_with_nothing_added_in_hse06": "6 of 6", "level_of_that_hole_above_valence_edge_in_hse06_ev": {"mean": 0.62, "standard_deviation": 0.11, "sites": 6}, "cells_found_to_trap_one_electron_stably_with_nothing_added_in_hse06": "0 of 6"}, "run_times": ["a batch of r²SCAN relaxations in our DFT code, 82 runs (105 atoms): 16 to 919 s each on 16 vCPUs (AMD EPYC).", "a batch of r²SCAN single points in our DFT code, 6 runs (105 atoms): 10 to 14 s each on 16 vCPUs (AMD EPYC).", "a batch of HSE06 relaxations in our DFT code, 36 runs (105 atoms): 81 to 3,451 s each on 16 vCPUs (AMD EPYC).", "a batch of HSE06 single points in our DFT code, 8 runs (105 atoms): 35 to 420 s each on 16 vCPUs (AMD EPYC)."]}